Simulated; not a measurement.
{"formula": "Zn3Mn3O8", "space_group": "C2/m", "property": "effective masses", "method": {"name": "r²SCAN+U without spin–orbit coupling or phonons, as the bare bands' conductivity masses, averaged over each edge's carriers at 300 K", "program": "The DFT code and BoltzTraP2 26.3.1", "known_error": "We have no test on magnets, whose masses depend strongly on the functional and the U."}, "notes": ["A carrier's mass is the harmonic mean over directions.", "The distance to the next band is the least at one k-point, among the states within 0.1 eV of the edge.", "A density-of-states mass is that of one band with both spins which would hold as many carriers.", "The moments are held in their order, which a real crystal may have lost at 300 K. Another order, even of nearly the same energy, can halve or double a heavy mass.", "These masses can depend strongly on the U, and with the same U two codes differed by a quarter in one of our tests. Real carriers in such a crystal may hop as small polarons, which are left out.", "Coordinates of k are in the reciprocal axes of the conventional cell.", "The remaining notes are on the crystal's structure and ground state.", "In our tests on oxides, the gap in r²SCAN with a U missed measured ones by 0.5 eV on average, and was about as often too wide as too narrow.", "r²SCAN+U can choose the wrong magnetic order, or give one to a crystal that really has none."], "caution": "Some of these results are doubtful; see the notes after them.", "structure": {"cell": {"a": 10.11, "b": 5.973, "c": 6.009, "beta": 125.43}, "sites": [["Zn", "2a", 0, 0, 0], ["Zn", "4i", 0.3747, 0, 0.6008], ["Mn", "2c", 0, 0, 0.5], ["Mn", "4e", 0.25, 0.25, 0], ["O", "4i", 0.2311, 0, 0.718], ["O", "4i", 0.2462, 0, 0.1993], ["O", "8j", 0.0135, 0.2259, 0.7434]], "relaxed_in": "r²SCAN+U (U = 1.7 eV on Mn)", "starting_structure": "a guess, made by putting other elements into another crystal's structure, and relaxing or resizing it with learned potentials"}, "values": {"electron_mass_mₑ": 0.93, "electron_masses_by_direction_mₑ": {"along b": 0.88, "at 6° from c": 0.89, "at 6° from the normal to the bc plane": 1.1}, "electron_density_of_states_mass_mₑ": 0.96, "effective_density_of_conduction_states_at_300_K_per_cm3": 2.3e+19, "conduction_bottom_at": "zone-boundary point k = (0.5, 0.5, −0.5)", "distance_to_the_next_conduction_band_of_its_spin_eV": 0.65, "distance_to_the_conduction_bottom_of_the_other_spin_eV": 1.24, "hole_mass_mₑ": 2.0, "hole_masses_by_direction_mₑ": {"along b": 1.4, "at 19° from [101]": 1.8, "at 15° from [10−1]": 3.9}, "hole_density_of_states_mass_mₑ": 1.3, "effective_density_of_valence_states_at_300_K_per_cm3": 3.7e+19, "valence_top_at": "Γ", "distance_to_the_next_valence_band_of_its_spin_eV": 0.08, "distance_to_the_valence_top_of_the_other_spin_eV": 1.35}, "ground_state": {"method": "r²SCAN+U", "program": "dft", "energy_above_hull_meV_per_atom": 15, "magnetic_order": "ferromagnetic"}, "notes_on_the_results": {"notes": ["The gap of these bands, 0.25 eV, is well under HSE06's, 1.46, but HSE06 can overstate the gaps of such compounds, so either may be the nearer.", "The real crystal may be a metal, without these band edges.", "The remaining notes are on the crystal's structure and ground state.", "The gap depends on the magnetic order: on the k-points of the final runs in r²SCAN+U, an order with opposed spins at +1.9 meV per Mn has a gap about 0.4 eV wider than the given order's."]}, "run_times": {"this_property": ["r²SCAN+U single point with band energies, 5 runs (14 atoms, 294 k-points, spin-polarised): from 23 s (bands at 100 k-points) to 50 s (bands at 283 k-points) on 16 vCPUs (AMD EPYC), summing to 2.6 min.", "BoltzTraP2, band interpolation and Boltzmann transport (14 atoms, 3 bands, 610 irreducible k-points): 11 s on 4 vCPUs (AMD EPYC).", "Together these used 43 vCPU-minutes."]}}